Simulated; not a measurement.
{"formula": "Sr2Ir2In", "space_group": "C2/c", "property": "optical response and colour of a metal", "method": {"name": "r²SCAN", "program": "dft", "known_error": "In our tests on 21 metals, its reflectance near 633 nm missed the measured one by 4 percentage points in the median, but by 19 to 28 in copper, TiN and AuAl₂, and in an earlier test by 38 in VN."}, "notes": ["The spectrum is that of independent particles, without local fields or spin–orbit coupling. The free electrons' damping isn't calculated, but taken as 0.1 eV. The transitions between bands are smeared by 0.1 eV, and their lifetimes, which would smooth peaks and dips, are left out.", "A reflectance is a flat surface's at normal incidence, and the colour is that of its mirror reflection in daylight. They and ε are means over polarisations. The film is free-standing and has that mean ε, and the sunlight is AM1.5G. The sphere is far smaller than the wavelength, and a value for a range is a mean over photon energy.", "The lowest plasmon is taken as the first energy at which ε₁ rises through zero with an ε₂ under 2, or under 5 if that zero is sharp. The strongest peak of energy loss can lie far higher. Over 8 eV ε₁ often grazes zero, so the plasmon can be many eV wide, and another zero could have counted. Its energy hasn't been tested against measurement."], "values": {"unscreened_plasma_energy_of_free_electrons_eV": 2.62, "least_unscreened_plasma_energy_over_polarisations_eV": 1.97, "polarisation_of_plasmon_and_onset": "in the direction in which the crystal conducts best", "lowest_plasmon_eV": 11.38, "interband_onset_eV": null, "reflectance_percent": {"450 nm": 45, "550 nm": 47, "633 nm": 46, "650 nm": 46}, "permittivity_at_633_nm": {"ε1": 5.6, "ε2": 17}, "interband_ε2": {"0.5 eV": 27, "0.75 eV": 23, "1 eV": 21, "1.25 eV": 18, "1.5 eV": 17, "2 eV": 17, "3 eV": 11, "5 eV": 4.4}, "colour_CIELAB": {"L*": 74, "a*": -1, "b*": 2, "C*": 2}, "sunlight_absorbed_by_an_opaque_piece_percent": 52, "daylight_through_a_10_nm_film_percent": 28, "width_of_hyperbolic_range_eV": 0.0, "absorption_of_a_small_sphere_in_water_um2_per_um3": {"400 to 700 nm": 15, "700 to 1350 nm": 6.0}, "mean_interband_ε2_from_800_to_2500_nm": 20}, "structure": {"cell": {"a": 10.394, "b": 6.047, "c": 8.11, "beta": 102.7}, "sites": [["Sr", "8f", 0.1469, 0.1411, 0.1434], ["Ir", "8f", 0.1458, 0.3447, 0.509], ["In", "4e", 0, 0.5986, 0.25]], "relaxed_in": "r²SCAN", "starting_structure": "a calculated one, made by putting other elements into a structure from the Materials Project or the Crystallography Open Database and relaxing it with the learned potential PET-OMat"}, "ground_state": {"method": "r²SCAN", "program": "dft", "energy_above_hull_meV_per_atom": 10, "magnetic_order": "none"}, "notes_on_the_results": {"notes": ["The free electrons' plasma energy is 2.62 eV (3.2 at 17° from a, 2.5 along b and 2.0 at 30° from c). The plasmon is given for light polarised in the direction in which the crystal conducts best. That polarisation's ε₁ first rises through zero at 0.67 eV, but with an ε₂ of 37 that is too damped to count as a plasmon. The lowest zero that is sharp, or has little loss, is the plasmon at 11.38 eV.", "For light polarised in the direction in which the crystal conducts best, the ε₂ of the transitions between bands is already over 1 at 0.3 eV, the lowest energy that is looked at, so no onset is given. A clear window, in which it stays under 1 just above the plasmon, is looked for only where the plasmon lies under 5 eV.", "At 633 nm, by axis, ε is 2.2 + 20i at 18° from a, 5.6 + 17i at 30° from c and 9.2 + 12i along b. Depending on the polarisation, the reflectance runs from 40 to 53%, a contrast of 13 points.", "The absorption of a small sphere of it in water has no strong, clear peak between 0.5 and 5 eV, but rises to 98 μm² per μm³ by 5 eV. The sphere's plasmon needs ε₁ near −3.5 and a small ε₂.", "From 2.12 eV to 3.82 eV, ε₁ is negative for one polarisation and positive for another, and that is the widest of several such stretches. But to count as hyperbolic it has to be larger in size than ε₂ in both, and no such range is 0.05 eV wide. Within that stretch it comes nearest at 3.10 eV, where ε is −4.6 + 10i at 36° from a and 4.5 + 10i along b."]}, "run_times": {"this_property": ["r²SCAN single point with independent-particle optics (10 atoms, 245 k-points, 109 empty bands, k·p interpolation between the k-points): 14 min on 16 vCPUs (AMD EPYC)."]}}